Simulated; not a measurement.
{"formula": "CdSnAs2", "space_group": "I-42d", "property": "relaxed structure and ground state", "method": {"name": "optB88-vdW", "program": "VASP 6.6.1", "in_general": "The crystal is relaxed with density functional theory in VASP, a plane-wave PAW code, using optB88-vdW, a nonlocal van der Waals functional, with spin. DFT starts from a learned potential's guess (PET-MAD or PET-OMat) where that lies near the starting structure, and from the starting structure too where the guess goes far. A few collinear magnetic orders are tried wherever a moment survives, and the relaxation keeps the starting symmetry unless such an order lowers it. All this is at 0 K, for perfectly ordered crystals, without zero-point energy, spin–orbit coupling or a Hubbard U. VASP gives the energies, forces and stresses, and our own optimiser moves the atoms and the cell, with the stress corrected for the finite cutoff."}, "values": {"volume_Å3_per_atom": 29.13, "density_g_per_cm3": 5.43, "formation_energy_eV_per_atom": -0.119, "band_gap_eV": 0.0, "magnetic_order": "none"}, "structure": {"cell": {"a": 6.194, "c": 12.151}, "sites": [["Cd", "4a", 0, 0, 0], ["Sn", "4b", 0, 0, 0.5], ["As", "8d", 0.2521, 0.25, 0.125]], "relaxed_in": "optB88-vdW", "starting_structure": "a calculated one from the Materials Project", "before_relaxation": {"space_group": "I-42d", "cell": {"a": 6.146, "c": 12.042}, "sites": [["Cd", "4a", 0, 0, 0], ["Sn", "4b", 0, 0, 0.5], ["As", "8d", 0.2546, 0.25, 0.125]]}}, "notes_on_the_results": {"notes": ["Relaxed CdSnAs₂: space group I-42d, 8 atoms in the primitive cell, 29.13 Å³ per atom, 5.43 g/cm³", "Neighbours: Cd has 4 As at 2.67 Å [CdAs₄ tetrahedron]. Sn has 4 As at 2.66 Å [SnAs₄ tetrahedron]. As has 2 Sn at 2.66 Å and 2 Cd at 2.67 Å.", "Formation energy: −0.119 eV per atom, from hcp Cd (space group P6_3/mmc), grey Sn (space group Fd-3m) and grey As (space group R-3m).", "Magnetism: no moments survive from a start with parallel spins.", "Band gap (optB88-vdW): none, or under 0.05 eV, as the valence and conduction bands touch or nearly do. They are at most 0.01 eV apart, and the search goes no further. The density of states at the Fermi level, averaged over about 0.1 eV, is under 0.02 per eV per atom."]}, "run_times": {"this_calculation": ["VASP, optB88-vdW single point, 3 runs (8 atoms): from 36 s (3×3×3 k-mesh, spin-polarised, light settings) to 76 s (128 k-points) on 16 vCPUs (AMD EPYC), summing to 2.6 min.", "The learned potential PET-OMat, finite-difference Hessian to precondition DFT's relaxation (8 atoms): 8 s on 4 vCPUs (AMD EPYC).", "VASP, optB88-vdW relaxation (8 atoms, 75 k-points, 3 steps): 2.0 min on 16 vCPUs (AMD EPYC).", "VASP, optB88-vdW single point with band energies (8 atoms, 5×5×5 k-mesh, bands at 308 k-points): 4.8 min on 16 vCPUs (AMD EPYC).", "Together these used 2.5 vCPU-hours."]}}